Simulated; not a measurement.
{"formula": "RbYTe2", "space_group": "P6_3/mmc", "property": "band gap", "method": {"name": "HSE06, without phonons or spin–orbit coupling, but for the values that name the coupling", "program": "dft", "known_error": "In our tests on 150 semiconductors to which it gave 1 to 4 eV, HSE06 missed the measured gap by 0.3 eV on average, and was up to about 1 eV too narrow in ionic ones."}, "notes": ["HSE06's band edges were sought on its k-mesh, at points where the ground state's bands lie at or near their edges, and where its own levels pointed to a narrower gap. So a place that symmetry doesn't fix is usually taken from those bands, and is only rough.", "The change that spin–orbit coupling makes to the gap is from HSE06 made self-consistent with it.", "In our tests on 16 gaps under 4 eV, HSE06 with the coupling was 0.2 eV narrower than measured on average, and it can be 1 eV narrower in an ionic crystal.", "Coordinates of k are in the reciprocal axes of the conventional cell."], "structure": {"cell": {"a": 4.48, "c": 16.929}, "sites": [["Rb", "2c", "1/3", "2/3", 0.25], ["Y", "2a", 0, 0, 0], ["Te", "4f", "1/3", "2/3", 0.6009]], "relaxed_in": "r²SCAN+rVV10", "starting_structure": "a calculated one from the Materials Project"}, "values": {"band_gap_eV": 2.04, "gap_type": "indirect", "valence_top_at": "Γ", "conduction_bottom_at": "M", "least_direct_gap_eV": 2.91, "least_direct_gap_at": "near k = (0.26, 0, 0)", "band_gap_with_spin_orbit_eV": 1.72, "least_direct_gap_with_spin_orbit_eV": 2.63}, "ground_state": {"method": "r²SCAN+rVV10", "program": "dft", "energy_above_hull_meV_per_atom": 0, "band_gap_eV": 1.65, "band_gap_with_spin_orbit_eV": 1.37, "magnetic_order": "none"}, "run_times": {"this_property": ["HSE06 single point with band energies, 2 runs (8 atoms): 7 s (16 k-points, bands at 1 k-point) and 18 s (50 k-points, bands at 3 k-points) on 16 vCPUs (AMD EPYC).", "HSE06+SOC single point with band energies (8 atoms, 16 k-points, bands at 1 k-point): 90 s on 16 vCPUs (Intel Xeon Platinum 8488C).", "Together these used 31 vCPU-minutes."]}}